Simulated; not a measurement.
{"formula": "NaPuMo2O8", "space_group": "I-4", "property": "magnetic ground state among collinear orders", "method": {"name": "r²SCAN+U (U = 1 eV on Pu and 2.7 eV on Mo)", "program": "dft", "known_error": "Our tests don't give its error for the magnetic order of a compound of Np or Pu, and it can choose the wrong order, or give one to a crystal that really has none."}, "notes": ["The moments are spins alone, and a site's is that within a sphere whose radius is about 0.4 of its atom's shortest bond.", "The values with spin–orbit coupling rest on a further run, with no atom moved and the spins started along c. All the others leave it out. A small change in an actinide's spin doesn't show that the coupling matters little.", "The moments on plutonium are the spins alone, without the orbital moment, which opposes the spin and is usually as large or larger. The real moments on plutonium, and their order, may be quite different, or they may vanish. With five 5f electrons plutonium's real moment is about 1 μB at most, and with six it is zero, so a larger spin here doesn't mean a larger real moment.", "With spin–orbit coupling a gap in r²SCAN+U is usually too narrow, so it needn't be nearer the real one than the gap without."], "caution": "Some of these results are doubtful; see the notes after them.", "structure": {"cell": {"a": 5.285, "c": 11.423}, "sites": [["Na", "2a", 0, 0, 0], ["Pu", "2c", 0, 0.5, 0.25], ["Mo", "2b", 0, 0, 0.5], ["Mo", "2d", 0, 0.5, 0.75], ["O", "8g", 0.1453, 0.2372, 0.4124], ["O", "8g", 0.1543, 0.7398, 0.8328]], "relaxed_in": "r²SCAN+U (U = 1 eV on Pu and 2.7 eV on Mo)", "starting_structure": "a calculated one from the Open Quantum Materials Database"}, "values": {"magnetic_order": "ferromagnetic", "kind_of_order_is_decided_in_this_method": false, "net_moment_μB_per_formula_unit": 5.0, "magnetisation_T": 0.37, "site_moments_μB": {"Pu": 4.46}, "with_spin_orbit": {"sizes_of_spin_moments_μB": {"Pu": 4.28}, "net_spin_moment_μB_per_formula_unit": 4.84}, "without_it_on_the_same_k_points": {"sizes_of_spin_moments_μB": {"Pu": 4.46}, "net_spin_moment_μB_per_formula_unit": 5.0}, "list_of_orders": [{"order": "parallel spins", "energy_meV_per_magnetic_atom": 0}, {"order": "spins opposed in half of the Pu–Pu pairs at 5.28 Å and half at 6.83 Å", "energy_meV_per_magnetic_atom": 0.3}, {"order": "spins opposed in none of the Pu–Pu pairs at 5.28 Å and all at 6.83 Å", "energy_meV_per_magnetic_atom": 0.5}, {"order": "spins opposed in all of the Pu–Pu pairs at 5.28 Å and half at 6.83 Å", "energy_meV_per_magnetic_atom": 0.7}]}, "ground_state": {"method": "r²SCAN+U", "program": "dft", "energy_above_hull_meV_per_atom": 0}, "notes_on_the_results": {"notes": ["By their coarse meshes of k-points, the list's energies can be several meV off.", "The lowest orders that were compared lie within 1 meV per magnetic atom of each other, so in this method the crystal would order only below about 10 K, if at all, unless other pairs of spins couple more strongly.", "The magnetic order is undecided, since the lowest states are too close to rank with confidence. One of them has opposed spins and no net moment, and the values are for another.", "This is the lowest state found from six collinear starts. The list's distances and energies, per Pu, are from rougher runs with fewer k-points, on the structure relaxed from parallel spins. With the full k-points, and relaxed only where that promised a gain, the best other state lies 0.4 meV per Pu higher. The gap depends on the order: in r²SCAN+U and on the same k-points, another state, with opposed spins and no net moment, has a gap that is 0.14 eV wider.", "An order of the f orbitals strains the crystal by up to 0.2% and shifts atoms by up to 0.02 Å, which is averaged out in the structure that is given. Before that averaging, Pu has 8 O at 2.42 to 2.48 Å.", "The electrons with a U may settle in several states, and this is the lowest that a search found in this cell. The orbitals with a U have less symmetry than the starting structure, and the atoms were free to follow. A run that starts from free atoms' orbitals, with high parallel spins, ends instead in a metal. That lies 34 meV per atom above the lowest state that a search of the orbitals finds, with both on a starting guess that a learned potential had relaxed and DFT hadn't."]}}